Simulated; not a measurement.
{"formula": "Rb2UOS3", "space_group": "Immm", "property": "refractive index and optical absorption", "method": {"name": "r²SCAN+rVV10 by independent particles, moved to HSE06's gap, without excitons, local fields, phonons or spin–orbit coupling", "program": "dft", "known_error": "In our tests on 54 crystals with direct gaps over 1.2 eV, it missed the refractive index measured below the gap by 3% on average, while Abbe numbers were about a quarter too high, and absorption near the edge was often only half the measured."}, "notes": ["With an empty 5f shell, the real absorption can begin far under HSE06's gap. UO₃'s begins about 1 eV under it (Wei et al., Chem. Sci. 16, 6744, 2025), and uranyl salts absorb from 2.5 eV (Skrodzki et al., Sci. Rep. 8, 11629, 2018), though our HSE06 gives UO₂F₂ a gap of 5.0 eV. If p, d or f levels of uranium form a band edge, spin–orbit coupling mixes them, which can brighten a weak or forbidden transition, though not one that parity forbids, and can shrink the spread between polarisations. r²SCAN+rVV10 misplaces the f levels of uranium, so the transitions from or to them are unreliable.", "The onsets share the error of HSE06's gap. In our three tests on gaps that end in an empty f level, HSE06 without spin–orbit coupling lay 0 to 1.1 eV above the measured optical gap.", "Coordinates of k are in the reciprocal axes of the conventional cell.", "The remaining notes are on the crystal's structure and ground state.", "With spin–orbit coupling a gap in r²SCAN+rVV10 is usually too narrow, so it needn't be nearer the real one than the gap without."], "caution": "Some of these results are doubtful; see the notes after them.", "values": {"refractive_index_at_long_wavelengths": 2.37, "electronic_permittivity": 5.66, "refractive_index_at_589_nm": 2.87, "refractive_index_at_589_nm_by_polarisation": {"along a": 2.35, "along b": 3.31, "along c": 2.95}, "birefringence_at_long_wavelengths": 0.436, "birefringence_at_589_nm": 0.958, "abbe_number": null, "onset_of_direct_absorption_at_1_per_μm_eV": 1.71, "onset_above_band_gap_eV": 0.02, "onset_of_direct_absorption_at_10_per_μm_eV": 2.07, "direct_absorption_at_589_nm_per_μm": 14, "efficiency_of_an_ideal_solar_cell_0.5_μm_thick_by_direct_absorption_percent": 28.5}, "structure": {"cell": {"a": 4.182, "b": 5.269, "c": 16.97}, "sites": [["Rb", "4i", 0, 0, 0.3444], ["U", "2a", 0, 0, 0], ["O", "2b", 0, 0.5, 0.5], ["S", "2d", 0.5, 0, 0.5], ["S", "4i", 0, 0, 0.1462]], "relaxed_in": "r²SCAN+rVV10", "starting_structure": "a calculated one from the Alexandria database"}, "ground_state": {"method": "r²SCAN+rVV10", "program": "dft", "energy_above_hull_meV_per_atom": 44, "magnetic_order": "none"}, "notes_on_the_results": {"notes": ["Every transition is moved up by 0.76 eV, which makes the least direct gap 1.69 eV, as in HSE06. That is also its band gap.", "The transition across r²SCAN+rVV10's least direct gap, at the zone-boundary point k = (0.5, 0.5, 0), is forbidden or nearly so: its Kane energy 2|p|²/m is under 0.01 eV. No transition at that point up to 3.0 eV higher has a mean Kane energy of 1 eV.", "Some polarisation reaches 1 per μm at 1.69 eV, and at 2.32 eV all of them do, a spread of 0.63 eV. By axis, it is first reached at 2.32 eV along a, 1.69 eV along b and 2.10 eV along c.", "Up to 9 eV, the mean ε₂, smoothed by 0.1 eV, has peaks of 2.9 at 2.1 eV, 5.6 at 3.0 eV, 4.8 at 5.4 eV and 4.1 at 7.2 eV.", "Light of 589 nm lies above the direct gap, so the index there is the real part of a complex one, which we haven't tested and which can change fast with the wavelength. The mean index doesn't rise from 656 nm to 486, where it is 2.77 and 2.62, so it has no Abbe number.", "The mean indices, the absorption, its onsets and the efficiency are from n and k averaged over the three principal polarisations, whose permittivities are the eigenvalues of the complex tensor. The electronic permittivity is the mean of those eigenvalues in the static limit, and so needn't be the mean index squared. At 589 nm the three polarisations have indices of 2.35, 2.95 and 3.31, and coefficients 4πk/λ of 0.18, 1.0 and 42 per μm. Where the polarisations differ much, a real film or powder can be far from their mean, depending on its grains' size and orientation.", "Sunlight (AM1.5G) offers 22.9 mA/cm² above the band gap of 1.69 eV, of which a film 500 nm thick on a mirror, with no reflection at its front, absorbs 22.3. With only the radiative loss of a perfect absorber with that gap, a film's efficiency would be 28.5%.", "Spin–orbit coupling, which is left out, narrows the least direct gap by 0.36 eV, and may move the onsets by as much. A solar cell's efficiency could be far from this one.", "The remaining notes are on the crystal's structure and ground state.", "At its size, the gap in r²SCAN+rVV10 is typically 20 to 40% too narrow, by our tests, and can be under half the real one."]}, "run_times": {"this_property": ["HSE06 single point with band energies (7 atoms, 100 k-points, bands at 3 k-points): 45 s on 16 vCPUs (AMD EPYC).", "r²SCAN+rVV10 single point with independent-particle optics (7 atoms, 240 k-points, 120-point k-mesh for the optics, 75 bands, k·p interpolation between the k-points): 31 s on 4 vCPUs (AMD EPYC).", "r²SCAN+rVV10 single point with independent-particle optics (7 atoms, 240 k-points, 1 k-point for the optics, 24 empty bands): 53 s on 4 vCPUs (Intel Xeon).", "Together these used 18 vCPU-minutes."]}}